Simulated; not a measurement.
{"formula": "MgZnSe2", "space_group": "I-42d", "property": "phonon spectrum", "method": {"name": "harmonic phonons by finite displacements in r²SCAN+rVV10", "program": "The DFT code for the forces and phonopy 4.13 for the interpolation, with our own scripts for the force constants and sums", "known_error": "In our tests of r²SCAN on insulators without moments, the highest optical frequency at Γ, without any longitudinal shift, was typically 1.3% from the measured one (91 crystals) and the entropy at 298 K 1.2% (62), with nine in ten within about 6 and 4%, but one soft polar mode was 30% too low."}, "notes": ["The force constants are from frozen waves at 4 distinct wavevectors, on a superlattice that is at least 11 Å across.", "The LO–TO splitting is from Born charges and ε∞ found by perturbation theory with r²SCAN.", "The optical frequencies at Γ are without the shift of the longitudinal modes.", "The sums over the modes are given whether or not the crystal survives to each temperature, and leave out anharmonicity and thermal expansion.", "An instability between the calculated wavevectors could be missed, as could a weak one to a uniform strain.", "The Debye temperature is that of a Debye spectrum with the same mean frequency, and can lie far from the usual one, which rests on the sound waves.", "The dispersion's lines are in the reciprocal axes of the conventional cell, and run from Γ up to the wave that doubles the primitive cell. A point with * is interpolated, which is least sure for the lowest branches, and can make a real mode imaginary. At ζ = 0 the longitudinal modes have their shift for that direction.", "Wavevectors q are in the reciprocal axes of the conventional cell.", "The remaining notes are on the crystal's structure and ground state.", "The gap in r²SCAN+rVV10 is typically 20 to 30% too narrow, by our tests."], "values": {"has_imaginary_modes": false, "highest_frequency_cm-1": 329, "optical_frequencies_at_gamma_cm-1": [74, 74, 91, 93, 100, 100, 169, 173, 187, 193, 193, 205, 205, 209, 211, 280, 285, 285, 288, 288, 300], "highest_longitudinal_frequency_at_gamma_cm-1": 329, "frequencies_at_zone_boundary_cm-1": {"q = (1/2, 1/2, 0)": [53, 53, 54, 54, 62, 62, 94, 94, 144, 144, 174, 174, 202, 202, 206, 206, 213, 213, 283, 283, 291, 291, 302, 302], "q = (1/2, 0, 1/2)": [54, 65, 66, 73, 79, 83, 102, 104, 118, 133, 159, 170, 199, 203, 208, 209, 211, 216, 278, 283, 285, 294, 294, 320], "q = (0, 0, 1)": [59, 59, 64, 64, 75, 75, 76, 76, 116, 116, 185, 185, 201, 201, 204, 204, 218, 218, 280, 280, 304, 304, 308, 308]}, "dispersion_cm-1": {"(ζ, 0, 0)": {"ζ = 0": [0, 0, 0, 74, 74, 91, 93, 99, 100, 169, 173, 187, 193, 197, 205, 209, 211, 216, 279, 285, 285, 288, 300, 329], "ζ = 1/4*": [34, 37, 57, 78, 80, 81, 86, 100, 104, 161, 165, 179, 200, 202, 205, 207, 211, 215, 276, 286, 287, 291, 293, 326], "ζ = 1/2*": [57, 59, 64, 67, 85, 91, 96, 104, 115, 143, 148, 173, 199, 204, 208, 210, 212, 214, 277, 284, 286, 294, 294, 320], "ζ = 3/4*": [59, 61, 65, 75, 77, 80, 82, 89, 123, 124, 163, 179, 201, 205, 207, 208, 215, 216, 281, 283, 292, 300, 300, 313], "ζ = 1": [59, 59, 64, 64, 75, 75, 76, 76, 116, 116, 185, 185, 201, 201, 204, 204, 218, 218, 280, 280, 304, 304, 308, 308]}, "(ζ, ζ, 0)": {"ζ = 0": [0, 0, 0, 74, 74, 91, 93, 99, 100, 169, 173, 187, 193, 197, 205, 209, 211, 216, 279, 285, 285, 288, 300, 329], "ζ = 1/8*": [20, 29, 44, 75, 81, 85, 86, 100, 102, 165, 169, 182, 198, 200, 206, 207, 208, 218, 278, 286, 286, 289, 297, 326], "ζ = 1/4*": [36, 55, 72, 74, 76, 77, 85, 99, 102, 161, 165, 176, 202, 203, 203, 207, 209, 218, 278, 285, 289, 290, 296, 319], "ζ = 3/8*": [49, 57, 60, 66, 67, 71, 83, 100, 121, 159, 169, 173, 202, 203, 205, 209, 211, 213, 281, 284, 288, 292, 300, 308], "ζ = 1/2": [53, 53, 54, 54, 62, 62, 94, 94, 144, 144, 174, 174, 202, 202, 206, 206, 213, 213, 283, 283, 291, 291, 302, 302]}, "(0, 0, ζ)": {"ζ = 0": [0, 0, 0, 74, 74, 92, 93, 99, 99, 169, 173, 187, 193, 193, 205, 205, 209, 227, 285, 285, 288, 288, 300, 316], "ζ = 1/4*": [18, 18, 30, 74, 74, 90, 91, 96, 96, 168, 175, 183, 194, 194, 205, 205, 211, 227, 282, 282, 292, 292, 301, 315], "ζ = 1/2*": [34, 34, 59, 73, 73, 85, 86, 87, 87, 158, 178, 181, 197, 197, 205, 205, 215, 224, 281, 281, 297, 297, 302, 313], "ζ = 3/4*": [49, 49, 69, 69, 76, 79, 79, 79, 93, 139, 183, 184, 200, 200, 204, 204, 216, 221, 280, 280, 302, 302, 305, 311], "ζ = 1": [59, 59, 64, 64, 75, 75, 76, 76, 116, 116, 185, 185, 201, 201, 204, 204, 218, 218, 280, 280, 304, 304, 308, 308]}}, "density_of_states": {"bin_width_cm-1": 20, "percent_of_modes": [0, 1, 7, 14, 10, 3, 2, 5, 7, 2, 23, 0, 0, 2, 18, 5, 1]}, "mean_frequency_cm-1": 174, "mean_frequency_by_element_cm-1": {"Mg": 255, "Zn": 145, "Se": 149}, "debye_temperature_of_the_mean_frequency_K": 334, "widest_gap_cm-1": 49, "branch_groups": [{"branches": 18, "range_cm-1": [0, 227], "kinetic_energy_percent": {"Se": 61, "Zn": 33}}, {"branches": 6, "range_cm-1": [276, 329], "kinetic_energy_percent": {"Mg": 81, "Se": 18}}], "zero_point_energy_meV_per_atom": 32.4, "vibrational_free_energy_meV_per_atom": {"50 K": 32, "100 K": 27, "200 K": 8, "298 K": -23, "600 K": -159, "1000 K": -398}, "vibrational_entropy_J_per_K_mol_atoms": {"50 K": 4.4, "100 K": 12.3, "200 K": 25.2, "298 K": 34.1, "600 K": 50.9, "1000 K": 63.5}, "isochoric_heat_capacity_J_per_K_mol_atoms": {"50 K": 7.6, "100 K": 15.2, "200 K": 21.4, "298 K": 23.2, "600 K": 24.5, "1000 K": 24.8}, "isochoric_specific_heat_at_298_K_J_per_g_K": 0.375, "mean_on_site_force_constant_N_per_m": {"Mg": 102, "Zn": 98, "Se": 128}, "rms_displacement_along_one_axis_at_298_K_Å": {"Mg": 0.119, "Zn": 0.118, "Se": 0.106}, "rms_displacement_along_one_axis_at_0_K_Å": {"Mg": 0.06, "Zn": 0.049, "Se": 0.044}, "rms_displacement_by_axis_at_298_K_Å": {"Mg": {"c": 0.12, "perpendicular to c": 0.118}, "Zn": {"c": 0.116, "perpendicular to c": 0.119}, "Se": {"c": 0.106, "perpendicular to c": 0.105}}}, "structure": {"cell": {"a": 5.8, "c": 11.514}, "sites": [["Mg", "4a", 0, 0, 0], ["Zn", "4b", 0, 0, 0.5], ["Se", "8d", 0.2657, 0.25, 0.125]], "relaxed_in": "r²SCAN+rVV10", "starting_structure": "a calculated one from the Alexandria database"}, "ground_state": {"method": "r²SCAN+rVV10", "program": "dft", "energy_above_hull_meV_per_atom": 25, "magnetic_order": "none"}, "notes_on_the_results": {"notes": ["The zone's boundary is listed only where a wave doubles the cell. The softest mode there has 57% of its kinetic energy on Se and 36% on Zn. Zn moves furthest."]}, "run_times": {"this_property": ["r²SCAN+rVV10 single point, 9 runs (8 atoms, 128 k-points): 15 to 28 s each on 4 vCPUs (AMD EPYC), summing to 3.5 min.", "r²SCAN+rVV10 single point, 23 runs (16 atoms, 64 k-points): 13 to 28 s each on 16 vCPUs, summing to 6.3 min.", "r²SCAN DFPT permittivity and Born charges with their ground state (8 atoms, 75 k-points, further k-points of its own for the field's response): 34 s on 4 vCPUs (AMD EPYC).", "phonopy, phonon spectrum and thermal properties from given force constants (8 atoms): 2 s on 4 vCPUs (Intel Xeon).", "phonopy, phonon density of states from given force constants (8 atoms): 2 s on 4 vCPUs (Intel Xeon).", "phonopy, phonon dispersion from given force constants (8 atoms): 1 s on 4 vCPUs (Intel Xeon).", "Together these used 2.0 vCPU-hours."]}}